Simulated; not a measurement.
{"formula": "LiSn2IBr4", "space_group": "C2/m", "property": "relaxed structure and formation energy", "method": {"name": "r²SCAN+rVV10", "program": "our DFT code"}, "notes": ["A learned potential took the relaxation's first steps, and DFT finished it. No distortion of lower symmetry was looked for, except any that an order of spins or orbitals brings, so the crystal may be unstable against one.", "The values with spin–orbit coupling rest on a further run, with no atom moved. All the others leave it out. In our tests on six compounds, our DFT code and VASP differed by 0.01 eV per atom on average in the coupling's effect on the formation energy.", "The hull is built from a list of measured and predicted phases of these elements, in the same method. Most of those were relaxed by a learned potential and then loosely by DFT, which in a few left the potential's cell as it was.", "A label such as Br1 counts that element's sites, in the structure's order.", "The formation energy is relative to bcc Li, grey Sn, solid I₂ and solid Br₂.", "Our list of phases has no other structure of this formula, so none was compared.", "The gap of a halide in r²SCAN+rVV10 is typically 25 to 35% too narrow, by our tests.", "With spin–orbit coupling a gap in r²SCAN+rVV10 is usually too narrow, so it needn't be nearer the real one than the gap without."], "values": {"formation_energy_eV_per_atom": -0.976, "energy_above_hull_meV_per_atom": 28, "cohesive_energy_eV_per_atom": 2.97, "band_gap_eV": 2.59, "gap_is_direct": true, "least_direct_gap_eV": 2.59, "density_g_per_cm3": 4.91, "volume_Å3_per_atom": 29.2, "magnetic_order": "none", "formation_energy_with_spin_orbit_eV_per_atom": -0.965, "band_gap_with_spin_orbit_eV": 2.4, "least_direct_gap_with_spin_orbit_eV": 2.4, "dimensions_of_bonding": 3, "is_polar": false, "nearest_neighbours_Å": {"Li–Br": 2.71, "Sn–Br": 2.9, "Sn–I": 3.3}, "neighbours": {"Li": "6 Br (2 at 2.71 and 4 at 2.76 Å) [LiBr₆ octahedron, angles 84 to 96°]", "Sn": "5 Br (2 at 2.90, 1 at 2.98 and 2 at 3.23 Å) and 2 I at 3.30 Å", "I": "4 Sn at 3.30 Å", "Br1": "1 Li at 2.71 Å and 2 Sn at 2.90 Å", "Br2": "2 Li at 2.76 Å and 3 Sn (1 at 2.98 and 2 at 3.23 Å)"}, "lowest_mixture_of_other_formulas": [{"formula": "SnBr2", "space_group": "Pnma", "share_of_atoms": 0.375, "formation_energy_eV_per_atom": -0.832, "structure_is_from": "the Materials Project"}, {"formula": "SnIBr", "space_group": "Pnma", "share_of_atoms": 0.375, "formation_energy_eV_per_atom": -0.689, "structure_is_from": "the Materials Project"}, {"formula": "LiBr", "space_group": "Fm-3m", "share_of_atoms": 0.25, "formation_energy_eV_per_atom": -1.736, "structure_is_from": "the Materials Project"}], "energy_above_that_mixture_meV_per_atom": 28}, "structure": {"cell": {"a": 13.047, "b": 4.101, "c": 9.707, "beta": 115.92}, "sites": [["Li", "2a", 0, 0, 0], ["Sn", "4i", 0.192, 0, 0.744], ["I", "2d", 0, 0.5, 0.5], ["Br", "4i", 0.1646, 0, 0.2925], ["Br", "4i", 0.3826, 0, 0.0586]], "relaxed_in": "r²SCAN+rVV10", "before_relaxation": {"source": "a calculated one from the Alexandria database", "space_group": "C2/m", "cell": {"a": 13.511, "b": 4.139, "c": 10.354, "beta": 118.68}, "sites": [["Li", "2a", 0, 0, 0], ["Sn", "4i", 0.1865, 0, 0.7549], ["I", "2d", 0, 0.5, 0.5], ["Br", "4i", 0.1716, 0, 0.2741], ["Br", "4i", 0.3853, 0, 0.0635]]}}, "notes_on_the_results": {"notes": ["Through its 6 Br, Li shares edges with 2 Li and 6 Sn, and corners with 4 Sn. Through its 2 I and 5 Br, Sn shares faces with 2 Sn, edges with 3 Li and 3 Sn, and corners with 2 Li and 2 Sn.", "No moments survive from a start with parallel spins.", "The band gap is direct, at the zone-boundary point k = (1, 0, 0). The valence bands are as high at the zone-boundary point k = (0, 0, 0.5), to within 0.01 eV. Here k is in the reciprocal axes of the conventional cell."], "on_the_method": {"known_error": "On compounds with a large volume per atom in our tests, it missed measured formation enthalpies by 0.06 eV per atom and volumes by 1.7% on average. Its competing phases and elements may have used any of our builds. Put on one zero, their energies agreed within 0.13 meV per atom in nine of ten, but about one magnetic run in fifty ended in another state."}}, "run_times": {"relaxation_and_ground_state": ["The learned potential PET-MAD, first guess at the structure, which DFT may not use (8 atoms): 12 s on 4 vCPUs (Intel Xeon).", "Our DFT code, r²SCAN+rVV10 single point, 2 runs (8 atoms): 7 s (30 k-points) and 9 s (36 k-points, spin-polarised) on 4 vCPUs (Intel Xeon).", "Our DFT code, r²SCAN+rVV10 relaxation (8 atoms, 36 k-points, 8 steps): 27 s on 4 vCPUs (Intel Xeon).", "Our DFT code, r²SCAN+rVV10 relaxation (8 atoms, 189 k-points, 4 steps): 16 s on 16 vCPUs (Intel Xeon).", "Our DFT code, r²SCAN+rVV10 single point with band energies (8 atoms, 48 k-points, bands at 91 k-points): 6 s on 16 vCPUs (Intel Xeon).", "Our DFT code, r²SCAN+rVV10 single point with band energies (8 atoms, 48 k-points, bands at 57 k-points): 15 s on 4 vCPUs (Intel Xeon).", "Our DFT code, r²SCAN+rVV10+SOC single point with band energies, 2 runs (8 atoms, 30 k-points): 4 s (bands at 9 k-points) and 14 s (with a search for the band edges over many further k-points) on 16 vCPUs.", "Together these used 15 vCPU-minutes."]}}